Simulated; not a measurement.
{"formula": "SiC", "crystal": "3C-SiC", "space_group": "F-43m", "property": "how much a point defect lowers the lattice thermal conductivity", "of": {"defect": "B between the atoms", "charge": 1, "unpaired_electrons": 0, "masses_amu": {"B": 10.8}, "1e20_per_cm3_as_percent_of_the_atoms": 0.1}, "series": ["Defects between the atoms in 3C-SiC, at a charge of +1, as scatterers of heat", "B between the atoms in 3C-SiC, at each charge, as a scatterer of heat", "B between the atoms in different crystals, at a charge of +1, as a scatterer of heat"], "method": {"programs": "VASP 6.6.1 for the forces, phono3py 4.13 for three-phonon scattering and the Boltzmann equation, FourPhonon 1.3 for four-phonon scattering, and our own scripts for the sum over the three lowest branches, isotope scattering (by Tamura's formula), relaxations, force constants and T-matrix", "steps": ["The defect's spin and starting structure were taken from a separate search of ours in VASP, among several structures. By that search's energies in r²SCAN, set against HSE06's band edges, this is its stable charge for Fermi levels from 1.69 to 2.19 eV above the valence-band top, in a gap of 2.23 eV.", "It was relaxed in r²SCAN in supercells of 64 and 216 sites, and from r²SCAN's structure in HSE06 and in PBEsol in 64, each at that method's own lattice constants, in a uniform background charge. Since one k-point can distort a defect in the small supercell, r²SCAN relaxed it there with 4 symmetric ones, and the force that one alone then leaves was taken out of the other two methods' relaxations. Its distances and stretching constants are given for the large supercell in r²SCAN, and for the small one in the other two.", "In each of those, force constants were calculated for the guest and its first neighbours, and for any far-moved or spin-bearing atoms and their neighbours, by moves of ±0.02 Å, with symmetry used for equivalent atoms. In r²SCAN's small supercell that was done for the nearest 15 atoms, out to about the second neighbours, and every method takes the outer ones' part from there. HSE06 and PBEsol take the change from the small supercell to the large one from r²SCAN. Further out, to about 8 Å, the change in the force constants comes from the defect's strain and the pure crystal's third-order constants.", "Each phonon's rate of scattering is the T-matrix's, which holds to all orders for one defect in an endless crystal (after Mingo and others, 2010). It's averaged over the defect's orientations, multiplied by the concentration, and added to the phonon's other rates. A rate that is given for a frequency is a weighted mean over the phonons within about 12% of it, each scaled to it as the fourth power (or within about 20% and as the square, for the pure crystal's). So near a sharp resonance it can be far from the rate at that very frequency. Mass and bonds interfere, so their separate parts don't add up to the whole. A resonance here is a frequency at which one scattering channel's phase shift rises through an odd multiple of π/2, where that channel scatters as strongly as it can. It may be sharp or very broad, and is counted only if the shift goes on by at least 0.1π before it falls back. The shifts are found with the crystal's spectrum smoothed over about 0.2% of its highest frequency, so a resonance that needs a sharper feature of that spectrum, such as a flat band's edge, isn't counted. In 200 tests on coarser grids of frequencies and wavevectors, 96% gave the same result within 3%. In the others the lowest resonance moved by up to 60%, or was found on only one grid.", "The pure crystal was relaxed in each method, at 0 K and with no thermal expansion. HSE06's was relaxed in r²SCAN with the hybrid's change in the forces and stress added, as found in a supercell of 64 atoms.", "Its harmonic force constants come from moving each atom by ±0.02 Å, in r²SCAN in a supercell of 216 atoms. HSE06's and PBEsol's are those, plus the method's own difference from r²SCAN in 64 atoms. Each supercell has one k-point, away from Γ, and a cutoff of 420 eV. The dipoles' long-range part has VASP's Born charges in PBEsol, and the electronic permittivity in r²SCAN from our DFT code. It's multiplied by 1.02 in HSE06 and 0.92 in PBEsol, as fitted to their distant force constants.", "Its third- and fourth-order constants were fitted to the forces in small, randomly shaken supercells, in r²SCAN and in PBEsol. HSE06 has no fit of its own. It takes r²SCAN's, with the third order multiplied by 1.02, the ratio of the two methods' cubic forces in one shaken supercell.", "The conductivity is the lattice's alone, with three-phonon, four-phonon and natural isotope scattering, and is a mean over directions unless one is named. Relaxation times were summed over a mesh of 29,791 wavevectors, except in the three lowest branches, which our own script summed over 6,000 distinct ones that crowd towards Γ. There the three- and four-phonon rates are interpolated, with the three-phonon ones near Γ calculated on meshes two and four times as fine. For longer waves than were calculated, both are taken to fall as the square of the frequency. What the full solution of the Boltzmann equation adds to the relaxation times' result was taken from a mesh of 9,261 wavevectors, and the tunnelling between branches was added."], "known_error": "This method missed our pass mark against measurements at 300 K. For 11 impurities that give few free carriers, r²SCAN's added thermal resistivity is typically off by a factor of 1.6, either way, where the mark was 1.5. The worst three are off by 2.5 to 3, and the conductivity itself typically by 22%. Of 21 pairs of their samples that differ clearly, 15 are in the right order. A twelfth impurity gave no result. No interstitial is in that check. It's much worse for dopants that give free carriers. For five in Si, 3C-SiC and GaN, the measured added resistivity is typically four times r²SCAN's, and can be far more, probably because the carriers' own scattering is left out. So these values aren't those of a crystal with that many free carriers. The change in the force constants is cut off beyond the nearest atoms, in every method alike. Against r²SCAN's own forces for a frozen sound wave, on ten dopants, that put the bonds' part of the scattering off by about 10% in the middle of the acoustic band, and by a typical factor of 1.5 (2.7 at worst) at the lowest frequencies tested, either way. Against published calculations of 12 defects, r²SCAN's added resistivity is within 40% for nine. For three shallow dopants it's about two to four times smaller than theirs, which we haven't explained."}, "results": {"r²SCAN": {"mean_conductivity_at_300_K_without_free_carriers_W_per_m_K": {"pure": 477, "1e17 per cm³": 476, "1e18 per cm³": 470, "1e19 per cm³": 423, "1e20 per cm³": 277, "1e21 per cm³": 132}, "defects_per_cm3_that_lower_it_by": {"a tenth": 8.6e+18, "half": 1.7e+20}, "with_1e20_defects_per_cm3": {"fall_at_300_K_percent": 42, "added_thermal_resistivity_at_300_K_m_K_per_kW": 1.5, "conductivity_at_300_K_with_part_of_the_scattering_W_per_m_K": {"the change of the bonds alone, as if the guest had no mass": 287}, "other_conductivities_W_per_m_K": {"at 200 K": {"pure": 921, "with_defects": 462}, "at 400 K": {"pure": 317, "with_defects": 203}, "at 600 K": {"pure": 190, "with_defects": 136}, "with boundaries that limit free paths to 20 nm, at 300 K": {"pure": 37.9, "with_defects": 29.2}, "with boundaries that limit free paths to 100 nm, at 300 K": {"pure": 115, "with_defects": 66.6}, "with boundaries that limit free paths to 1000 nm, at 300 K": {"pure": 282, "with_defects": 138}}, "below_which_half_of_the_heat_is_carried_by_relaxation_times_at_300_K": {"frequency_THz": {"pure": 5.7}, "free_path_nm": {"pure": 470}}, "mean_scattering_rates_of_phonons_at_300_K_per_ns": {"2 THz": {"by_the_defects": 0.087, "by_their_bonds_alone": 0.077, "in_the_pure_crystal": 1.9}, "3 THz": {"by_the_defects": 0.49, "by_their_bonds_alone": 0.45, "in_the_pure_crystal": 9.2}, "4 THz": {"by_the_defects": 1.9, "by_their_bonds_alone": 1.7, "in_the_pure_crystal": 8.1}, "6 THz": {"by_the_defects": 22, "by_their_bonds_alone": 19, "in_the_pure_crystal": 25}, "8 THz": {"by_the_defects": 110, "by_their_bonds_alone": 110, "in_the_pure_crystal": 28}, "12 THz": {"by_the_defects": 120, "by_their_bonds_alone": 99, "in_the_pure_crystal": 100}}}, "lowest_resonance": "none up to 13 THz, below which over 90% of the pure crystal's heat is carried", "the_guest's_neighbours": [{"to": "3 C", "distance_Å": 1.7, "stretching_constant_eV_per_Å2": 6.1}, {"to": "3 Si", "distance_Å": 1.98, "stretching_constant_eV_per_Å2": 10.3}], "principal_stiffnesses_against_moving_that_atom_alone_eV_per_Å2": {"B": [9.6, 22.5, 22.5]}}, "HSE06": {"mean_conductivity_at_300_K_without_free_carriers_W_per_m_K": {"pure": 517, "1e17 per cm³": 516, "1e18 per cm³": 510, "1e19 per cm³": 458, "1e20 per cm³": 295, "1e21 per cm³": 137}, "defects_per_cm3_that_lower_it_by": {"a tenth": 8.5e+18, "half": 1.6e+20}, "with_1e20_defects_per_cm3": {"fall_at_300_K_percent": 43, "added_thermal_resistivity_at_300_K_m_K_per_kW": 1.5, "conductivity_at_300_K_with_part_of_the_scattering_W_per_m_K": {"the change of the bonds alone, as if the guest had no mass": 305}, "other_conductivities_W_per_m_K": {"at 200 K": {"pure": 986, "with_defects": 484}, "at 400 K": {"pure": 344, "with_defects": 217}, "at 600 K": {"pure": 207, "with_defects": 147}, "with boundaries that limit free paths to 20 nm, at 300 K": {"pure": 39.1, "with_defects": 30.3}, "with boundaries that limit free paths to 100 nm, at 300 K": {"pure": 121, "with_defects": 70.4}, "with boundaries that limit free paths to 1000 nm, at 300 K": {"pure": 305, "with_defects": 148}}, "below_which_half_of_the_heat_is_carried_by_relaxation_times_at_300_K": {"frequency_THz": {"pure": 5.8}, "free_path_nm": {"pure": 510}}, "mean_scattering_rates_of_phonons_at_300_K_per_ns": {"2 THz": {"by_the_defects": 0.086, "by_their_bonds_alone": 0.077, "in_the_pure_crystal": 1.9}, "3 THz": {"by_the_defects": 0.49, "by_their_bonds_alone": 0.44, "in_the_pure_crystal": 8.5}, "4 THz": {"by_the_defects": 1.9, "by_their_bonds_alone": 1.7, "in_the_pure_crystal": 7.4}, "6 THz": {"by_the_defects": 22, "by_their_bonds_alone": 19, "in_the_pure_crystal": 22}, "8 THz": {"by_the_defects": 110, "by_their_bonds_alone": 100, "in_the_pure_crystal": 28}, "12 THz": {"by_the_defects": 110, "by_their_bonds_alone": 94, "in_the_pure_crystal": 91}}}, "lowest_resonance": "none up to 13 THz, below which over 90% of the pure crystal's heat is carried", "the_guest's_neighbours": [{"to": "3 C", "distance_Å": 1.69, "stretching_constant_eV_per_Å2": 6.8}, {"to": "3 Si", "distance_Å": 1.98, "stretching_constant_eV_per_Å2": 10.4}], "principal_stiffnesses_against_moving_that_atom_alone_eV_per_Å2": {"B": [9.7, 23.6, 23.6]}}, "PBEsol": {"mean_conductivity_at_300_K_without_free_carriers_W_per_m_K": {"pure": 463, "1e17 per cm³": 462, "1e18 per cm³": 457, "1e19 per cm³": 416, "1e20 per cm³": 273, "1e21 per cm³": 127}, "defects_per_cm3_that_lower_it_by": {"a tenth": 9.9e+18, "half": 1.8e+20}, "with_1e20_defects_per_cm3": {"fall_at_300_K_percent": 41, "added_thermal_resistivity_at_300_K_m_K_per_kW": 1.5, "conductivity_at_300_K_with_part_of_the_scattering_W_per_m_K": {"the change of the bonds alone, as if the guest had no mass": 283}, "other_conductivities_W_per_m_K": {"at 200 K": {"pure": 892, "with_defects": 453}, "at 400 K": {"pure": 306, "with_defects": 199}, "at 600 K": {"pure": 182, "with_defects": 133}, "with boundaries that limit free paths to 20 nm, at 300 K": {"pure": 37.5, "with_defects": 29.3}, "with boundaries that limit free paths to 100 nm, at 300 K": {"pure": 113, "with_defects": 68.0}, "with boundaries that limit free paths to 1000 nm, at 300 K": {"pure": 279, "with_defects": 143}}, "below_which_half_of_the_heat_is_carried_by_relaxation_times_at_300_K": {"frequency_THz": {"pure": 5.5}, "free_path_nm": {"pure": 510}}, "mean_scattering_rates_of_phonons_at_300_K_per_ns": {"2 THz": {"by_the_defects": 0.096, "by_their_bonds_alone": 0.085, "in_the_pure_crystal": 2.6}, "3 THz": {"by_the_defects": 0.55, "by_their_bonds_alone": 0.49, "in_the_pure_crystal": 8.7}, "4 THz": {"by_the_defects": 2.1, "by_their_bonds_alone": 1.9, "in_the_pure_crystal": 7.2}, "6 THz": {"by_the_defects": 25, "by_their_bonds_alone": 21, "in_the_pure_crystal": 25}, "8 THz": {"by_the_defects": 100, "by_their_bonds_alone": 93, "in_the_pure_crystal": 32}, "12 THz": {"by_the_defects": 120, "by_their_bonds_alone": 99, "in_the_pure_crystal": 100}}}, "lowest_resonance": "none up to 13 THz, below which over 90% of the pure crystal's heat is carried", "the_guest's_neighbours": [{"to": "3 C", "distance_Å": 1.68, "stretching_constant_eV_per_Å2": 6.7}, {"to": "3 Si", "distance_Å": 2.0, "stretching_constant_eV_per_Å2": 9.5}], "principal_stiffnesses_against_moving_that_atom_alone_eV_per_Å2": {"B": [8.0, 22.5, 22.5]}}}, "agreement": "At 300 K, 1e20 of these defects per cm³ lower the mean conductivity by 42% in r²SCAN, 43% in HSE06 and 41% in PBEsol. So the methods agree closely on the added resistivity, whose largest value is 1.04 times the smallest. None of them has a resonance in the range that was searched.", "structure": {"host": {"cell_in_Å": {"r²SCAN": {"a": 4.354}, "HSE06": {"a": 4.344}, "PBEsol": {"a": 4.358}}, "sites_in_r²SCAN": [["Si", "4a", 0.0, 0.0, 0.0], ["C", "4c", 0.25, 0.25, 0.25]], "starting_structure": "a measured one from the Crystallography Open Database"}, "the_guest's_place_in_r²SCAN_as_fractions_of_the_cell": [0.108, 0.108, 0.608], "nearby_atoms_in_r²SCAN_in_Å_from_the_guest_with_x_along_a_and_y_in_the_plane_of_a_and_b": [["B", 0.0, 0.0, 0.0], ["C", 0.54, 0.54, -1.51], ["C", -1.51, 0.55, 0.54], ["C", 0.55, -1.51, 0.54], ["Si", -0.45, -0.45, 1.87], ["Si", -0.45, 1.87, -0.45], ["Si", 1.87, -0.45, -0.45], ["C", -1.59, -1.59, -1.59], ["Si", -2.7, -0.51, -0.51], ["Si", -0.51, -2.7, -0.51], ["Si", -0.51, -0.51, -2.7], ["Si", 1.68, 1.68, 1.68], ["C", 0.64, 0.64, 2.86], ["C", 0.64, 2.86, 0.64], ["C", 2.86, 0.64, 0.64]]}, "notes": {"on all the methods": ["These values are for this defect alone, spread at random, with no clusters or precipitates. The higher concentrations may be far more than the crystal can dissolve.", "A charged defect comes with free carriers or with other defects that balance its charge, and their own scattering is left out, as is any heat that carriers conduct. For a shallow dopant, the free carriers can scatter more than the dopant does.", "The charge's pull on the ions is included only within the supercell. In 16 tests in r²SCAN, carrying it on to 11 Å by Coulomb's law typically raised the added resistivity by about 10% (from −4 to +21%), so it's probably a little low here, unless other charges screen that pull. The rates at the lowest frequencies typically rose by half, and at most nearly threefold, while some others fell. In 56 more tests it moved the lowest resonance by over 10% in about a tenth, and at most by a factor of two.", "Spin–orbit coupling is left out.", "In r²SCAN, the added resistivity at 1e20 per cm³ changes by 3.9% without the finest mesh of wavevectors, by relaxation times, and by 11% if the second neighbours' own force constants come from the strain alone.", "In the small supercell, one k-point leaves a force of up to 0.13 eV/Å in r²SCAN on the structure that was relaxed with several. So the defect feels its periodic images strongly there, and the other methods' differences from r²SCAN are less sure.", "The pure crystal's own force constants and scattering rates were calculated once beforehand, in 93 core-hours, which the runs below leave out.", "VASP prints its BRMIX warning once in a charged cell's first, rough run, since that starts from neutral atoms' density. That one is harmless."]}, "run_times": ["r²SCAN relaxation in VASP, 2 runs (65 to 217 atoms): 287 to 857 s each on 32 vCPUs (AMD EPYC).", "r²SCAN relaxation in VASP (65 atoms): 40 s on 16 vCPUs (AMD EPYC).", "r²SCAN force constants in VASP (65 atoms): 613 s on 16 vCPUs (AMD EPYC).", "the change in the force constants, and the supercell's stability, 4 runs: 1 to 2 s each on 4 vCPUs (AMD EPYC, Intel Xeon).", "r²SCAN force constants in VASP, 3 runs (217 atoms): 793 to 1,607 s each on 32 vCPUs (AMD EPYC, Intel Xeon).", "the T-matrix, and the Boltzmann equation in phono3py, 3 runs: 273 to 571 s each on 16 vCPUs (AMD EPYC, Intel Xeon).", "the scattering's phase shifts, for any resonances, 3 runs: 83 to 94 s each on 16 vCPUs (AMD EPYC).", "HSE06 relaxation in VASP (65 atoms): 217 s on 16 vCPUs (AMD EPYC).", "HSE06 force constants in VASP (65 atoms): 730 s on 16 vCPUs (AMD EPYC).", "PBEsol relaxation in VASP (65 atoms): 64 s on 16 vCPUs (AMD EPYC).", "PBEsol force constants in VASP (65 atoms): 182 s on 16 vCPUs (AMD EPYC)."]}